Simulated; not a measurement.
{"material": "amorphous La₀.₅Mg₀.₅O₀.₉₁N₀.₂₃ on GaN", "family": "amorphous insulators on GaN and silicon carbide", "design": {"channel": "GaN", "host": "La", "guest": "Mg", "share": 0.5, "nitrogen": 0.2}, "what": "one cell of amorphous La₀.₅Mg₀.₅O₀.₉₁N₀.₂₃", "formula": "La25Mg25N11O46", "method": "Quenched from the melt with the learned potential PET-MAD, which also gave the vibrations, and relaxed with its cell in r²SCAN (our DFT code). The gap with vibrations is from one snapshot, so its difference from the gap at rest is noisy. A gap is at Γ. It passes over one filled level for every 20 anions, and up to as many empty ones that are spread over fewer than ten atoms. The optical permittivity is from r²SCAN in VASP.", "check_against_measurements": {"summary": "Barriers for holes were compared with 18 photoemission values from three groups, mostly of simple oxides on GaN. A change of insulator within one group's values was 0.63 eV off, against 1.03 eV for predicting no change, but among the metal oxides alone it was hardly better than predicting no change. Barriers for electrons failed the same check (1.6 eV off, no better than no change), and oxynitrides, the interface's own dipole and the other properties are unchecked.", "properties": {"barrier for holes": {"bar": "missed, with an error in a change of 0.63 eV, where 0.5 was allowed and predicting no change gives 1.03", "least_change_taken_as_resolved": "0.65 eV"}}, "failed": {"barrier for electrons": "an error in a change of 1.63 eV, against a bar of 0.50 and 1.60 for predicting no change"}}, "known_limit": "Against 12 measured cases on GaN and SiC, ten of this method's conduction edges were within about 0.8 eV, as often high as low. MgO's was about 3 eV too low, and that of an oxide of Al and Ti 1.5 eV too high. So a change in the barrier for electrons between insulators was no better than predicting none.", "caveats": ["By our own rule, a cell is partly crystallised if its cations' strongest Bragg peak is over half a perfect crystal's. Glassy ones have 0.15 to 0.4 of it, and some lie between.", "The hybrid's gaps of these glasses can miss those of real films by about 2 eV either way. Silica's is 9.9 eV against a measured 8.9 (Afanas'ev and Stesmans, 2000), and MgO's barriers on GaN are 2.3 eV for holes and 0.1 for electrons, against a measured 1.2 and 2.8 (Supardan and colleagues, 2019)."], "quench_ps": 14.1, "partly_crystallised": false, "density_g_cm3": 5.014, "optical_permittivity_zz": 4.298, "gap_ev": {"r2scan": 2.765, "hse06": 3.505, "dielectric_dependent_pbe0": 4.095, "dielectric_dependent_pbe0_with_vibrations": 3.984}, "cations": {"La": {"anions_around": 6.04, "median_bond_angstrom": 2.482}, "Mg": {"anions_around": 4.24, "median_bond_angstrom": 2.025}}, "largest_force_left_ev_angstrom": 0.015, "structure_from_learned_potential": {"lattice_angstrom": [[11.752, 0.0, 0.0], [0.0, 11.752, 0.0], [0.0, 0.0, 11.752]], "sites_fractional": [["Mg", 0.3817, 0.133, 0.0041], ["La", 0.8023, 0.9988, 0.8169], ["Mg", 0.3694, 0.9752, 0.4235], ["O", 0.9892, 0.8555, 0.9195], ["La", 0.7043, 0.5086, 0.7798], ["O", 0.6316, 0.4086, 0.2499], ["La", 0.1573, 0.7477, 0.6578], ["Mg", 0.8024, 0.0514, 0.5704], ["O", 0.6083, 0.7721, 0.1088], ["N", 0.198, 0.9418, 0.4979], ["O", 0.2122, 0.526, 0.2443], ["La", 0.4449, 0.6252, 0.9622], ["Mg", 0.9767, 0.9708, 0.0428], ["O", 0.3307, 0.7363, 0.0844], ["O", 0.1347, 0.5157, 0.737], ["O", 0.1083, 0.6714, 0.4214], ["Mg", 0.1844, 0.3594, 0.7033], ["N", 0.8258, 0.972, 0.1247], ["La", 0.5751, 0.7855, 0.7273], ["Mg", 0.7118, 0.2812, 0.5948], ["La", 0.2257, 0.5117, 0.445], ["La", 0.957, 0.3321, 0.5173], ["O", 0.9778, 0.6829, 0.6559], ["O", 0.0894, 0.2652, 0.8048], ["Mg", 0.1905, 0.1243, 0.8609], ["N", 0.4633, 0.2486, 0.0985], ["Mg", 0.0167, 0.3199, 0.2249], ["La", 0.7225, 0.1349, 0.0725], ["La", 0.4758, 0.1852, 0.2859], ["O", 0.218, 0.1895, 0.0187], ["O", 0.6498, 0.1397, 0.5183], ["Mg", 0.2873, 0.9927, 0.639], ["N", 0.3212, 0.4602, 0.9563], ["N", 0.8155, 0.9543, 0.4114], ["O", 0.6923, 0.6544, 0.6117], ["O", 0.6858, 0.9478, 0.6626], ["La", 0.1885, 0.8246, 0.9805], ["O", 0.1275, 0.2003, 0.2464], ["La", 0.472, 0.7253, 0.4602], ["Mg", 0.969, 0.5391, 0.7325], ["O", 0.4645, 0.5395, 0.1704], ["O", 0.0481, 0.3826, 0.0734], ["O", 0.0173, 0.4274, 0.3511], ["N", 0.7759, 0.3587, 0.458], ["Mg", 0.2045, 0.077, 0.1513], ["La", 0.8248, 0.4234, 0.0423], ["Mg", 0.328, 0.6337, 0.2085], ["O", 0.8655, 0.2527, 0.2059], ["O", 0.8587, 0.2512, 0.9442], ["O", 0.059, 0.6766, 0.074], ["La", 0.9306, 0.0703, 0.2864], ["Mg", 0.5476, 0.3993, 0.1024], ["O", 0.4955, 0.5234, 0.4673], ["O", 0.8059, 0.6091, 0.1543], ["O", 0.3933, 0.1331, 0.836], ["O", 0.6651, 0.1416, 0.2686], ["O", 0.3231, 0.0475, 0.2775], ["N", 0.9374, 0.9507, 0.6657], ["O", 0.525, 0.9355, 0.3715], ["Mg", 0.7376, 0.2928, 0.3097], ["La", 0.1611, 0.8371, 0.3365], ["Mg", 0.4802, 0.4648, 0.622], ["O", 0.087, 0.9574, 0.1715], ["La", 0.272, 0.3598, 0.1297], ["La", 0.439, 0.8772, 0.1767], ["La", 0.2143, 0.189, 0.4254], ["N", 0.3456, 0.7668, 0.3233], ["O", 0.3097, 0.6413, 0.5881], ["O", 0.5955, 0.3577, 0.6891], ["Mg", 0.3085, 0.5602, 0.7451], ["O", 0.8576, 0.6872, 0.3843], ["O", 0.492, 0.5798, 0.7613], ["La", 0.7577, 0.8157, 0.2645], ["Mg", 0.0471, 0.0082, 0.5533], ["La", 0.7193, 0.544, 0.4392], ["Mg", 0.6593, 0.03, 0.396], ["O", 0.4364, 0.9213, 0.6758], ["O", 0.8731, 0.4093, 0.688], ["O", 0.0271, 0.0764, 0.9253], ["Mg", 0.0442, 0.9603, 0.8022], ["N", 0.6269, 0.4606, 0.9619], ["O", 0.0152, 0.1431, 0.4658], ["O", 0.7268, 0.801, 0.8597], ["O", 0.2439, 0.6864, 0.8476], ["O", 0.4814, 0.8237, 0.8973], ["La", 0.531, 0.0957, 0.6616], ["La", 0.4524, 0.3423, 0.8571], ["La", 0.0008, 0.5974, 0.2615], ["Mg", 0.3803, 0.952, 0.8507], ["N", 0.8977, 0.5414, 0.8953], ["O", 0.347, 0.3992, 0.6971], ["O", 0.1644, 0.3437, 0.537], ["O", 0.8102, 0.1738, 0.6889], ["N", 0.2121, 0.9539, 0.7903], ["O", 0.3763, 0.1054, 0.5322], ["La", 0.1214, 0.5298, 0.9443], ["La", 0.8687, 0.7164, 0.983], ["O", 0.3598, 0.3394, 0.3352], ["O", 0.6149, 0.6816, 0.3298], ["La", 0.8473, 0.7924, 0.5669], ["Mg", 0.039, 0.2379, 0.9737], ["Mg", 0.6239, 0.8674, 0.9737], ["Mg", 0.9091, 0.2716, 0.7842], ["Mg", 0.6285, 0.6117, 0.1754], ["Mg", 0.4839, 0.4556, 0.3194], ["O", 0.3309, 0.9779, 0.0353], ["O", 0.6374, 0.029, 0.9313]]}, "structure_after_r2scan": {"lattice_angstrom": [[11.787, 0.114, 0.212], [0.114, 11.873, -0.005], [0.212, -0.005, 11.768]], "sites_fractional": [["Mg", 0.3835, 0.1429, 0.0053], ["La", 0.8018, 0.991, 0.8168], ["Mg", 0.3901, 0.9564, 0.4241], ["O", 0.9915, 0.8561, 0.9232], ["La", 0.7066, 0.5135, 0.7805], ["O", 0.6445, 0.4201, 0.2388], ["La", 0.1321, 0.7287, 0.6197], ["Mg", 0.7908, 0.0527, 0.5742], ["O", 0.6113, 0.7717, 0.1029], ["N", 0.179, 0.9352, 0.4972], ["O", 0.2156, 0.5357, 0.2459], ["La", 0.4375, 0.6231, 0.9607], ["Mg", 0.9788, 0.9736, 0.0434], ["O", 0.3298, 0.742, 0.0911], ["O", 0.1336, 0.5179, 0.7382], ["O", 0.1117, 0.6804, 0.4249], ["Mg", 0.1852, 0.3605, 0.7034], ["N", 0.833, 0.9793, 0.1397], ["La", 0.5673, 0.7818, 0.7198], ["Mg", 0.7087, 0.2794, 0.6022], ["La", 0.2244, 0.4927, 0.4387], ["La", 0.9527, 0.3332, 0.5207], ["O", 0.9586, 0.6581, 0.6382], ["O", 0.0894, 0.2694, 0.8083], ["Mg", 0.1818, 0.1278, 0.8601], ["N", 0.4619, 0.2528, 0.1029], ["Mg", 0.0191, 0.3225, 0.2311], ["La", 0.7305, 0.1372, 0.0777], ["La", 0.4692, 0.1803, 0.2858], ["O", 0.2174, 0.1925, 0.0149], ["O", 0.6445, 0.1421, 0.5278], ["Mg", 0.2813, 0.9651, 0.6294], ["N", 0.3261, 0.4578, 0.9649], ["N", 0.8166, 0.9628, 0.4186], ["O", 0.6831, 0.6589, 0.6024], ["O", 0.6791, 0.9491, 0.6679], ["La", 0.1884, 0.8192, 0.9832], ["O", 0.1339, 0.2034, 0.2501], ["La", 0.4634, 0.7099, 0.4702], ["Mg", 0.9677, 0.531, 0.7394], ["O", 0.4667, 0.5424, 0.1754], ["O", 0.0486, 0.3863, 0.079], ["O", 0.0207, 0.4346, 0.3543], ["N", 0.7725, 0.3604, 0.4627], ["Mg", 0.2089, 0.0782, 0.1494], ["La", 0.8231, 0.4289, 0.0474], ["Mg", 0.3352, 0.6413, 0.2172], ["O", 0.8735, 0.2517, 0.2131], ["O", 0.8607, 0.2561, 0.952], ["O", 0.0601, 0.6781, 0.0749], ["La", 0.9368, 0.0714, 0.2878], ["Mg", 0.5472, 0.4032, 0.1003], ["O", 0.5049, 0.5126, 0.4683], ["O", 0.8085, 0.6115, 0.1557], ["O", 0.4176, 0.1315, 0.8392], ["O", 0.6627, 0.1616, 0.2715], ["O", 0.319, 0.0401, 0.2835], ["N", 0.9395, 0.9322, 0.6727], ["O", 0.5425, 0.96, 0.3373], ["Mg", 0.74, 0.3006, 0.3101], ["La", 0.1698, 0.8453, 0.3287], ["Mg", 0.483, 0.4633, 0.6242], ["O", 0.0927, 0.9605, 0.1647], ["La", 0.2731, 0.3628, 0.1353], ["La", 0.4446, 0.8821, 0.1728], ["La", 0.2085, 0.1713, 0.4314], ["N", 0.3563, 0.7804, 0.3297], ["O", 0.2991, 0.6249, 0.5785], ["O", 0.598, 0.3652, 0.6969], ["Mg", 0.3046, 0.5641, 0.7399], ["O", 0.8573, 0.6996, 0.3802], ["O", 0.4851, 0.5867, 0.7545], ["La", 0.7481, 0.8262, 0.269], ["Mg", 0.0295, 0.0022, 0.55], ["La", 0.7227, 0.5477, 0.4319], ["Mg", 0.667, 0.0482, 0.3907], ["O", 0.437, 0.8861, 0.5917], ["O", 0.8734, 0.4034, 0.6984], ["O", 0.0236, 0.0788, 0.922], ["Mg", 0.0517, 0.9554, 0.8017], ["N", 0.6253, 0.4662, 0.9578], ["O", 0.0102, 0.1437, 0.4724], ["O", 0.7239, 0.7895, 0.8512], ["O", 0.2506, 0.6764, 0.8632], ["O", 0.476, 0.8351, 0.8875], ["La", 0.5146, 0.08, 0.6525], ["La", 0.4562, 0.3421, 0.856], ["La", 0.0055, 0.6055, 0.2625], ["Mg", 0.3744, 0.9659, 0.8742], ["N", 0.8999, 0.5449, 0.903], ["O", 0.3478, 0.399, 0.7005], ["O", 0.1617, 0.3357, 0.5397], ["O", 0.8138, 0.1699, 0.6913], ["N", 0.2234, 0.9646, 0.7929], ["O", 0.3679, 0.0936, 0.5289], ["La", 0.1228, 0.5287, 0.9465], ["La", 0.8658, 0.7178, 0.9852], ["O", 0.3614, 0.3457, 0.3372], ["O", 0.615, 0.683, 0.3306], ["La", 0.8381, 0.7927, 0.5654], ["Mg", 0.0371, 0.2423, 0.9793], ["Mg", 0.6188, 0.8605, 0.9646], ["Mg", 0.9098, 0.2649, 0.7894], ["Mg", 0.6295, 0.6152, 0.1751], ["Mg", 0.4921, 0.4526, 0.3185], ["O", 0.3345, 0.9886, 0.0407], ["O", 0.6484, 0.0199, 0.9516]]}, "run_times": ["r²SCAN and HSE06 on the channel's crystal in our DFT code (4 atoms): 11 s on 16 vCPUs (Intel Xeon).", "melt, quench and vibrations of the glass with PET-MAD, 6 runs (107 atoms): 870 to 926 s each on 4 vCPUs (Intel Xeon).", "r²SCAN relaxation of the glass in our DFT code, 6 runs (107 atoms): 137 to 635 s each on 16 vCPUs (AMD EPYC, Intel Xeon).", "levels of the glass in our DFT code, once with HSE06 and twice with dielectric-dependent PBE0, 6 runs (107 atoms): 282 to 725 s each on 16 vCPUs (AMD EPYC, Intel Xeon).", "melt and quench of the insulator on the channel with PET-MAD, 10 runs (287 atoms): 1,239 to 2,143 s each on 16 vCPUs (AMD EPYC).", "r²SCAN relaxation of the stack in our DFT code, 10 runs (377 atoms): 471 to 1,457 s each on 16 vCPUs (AMD EPYC, Intel Xeon)."]}